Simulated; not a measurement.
{"what": "the F 1s, Hf 4f and O 1s XPS lines at a defect", "defect": "a vacancy of O", "passivant": "2 F", "place": "2.0 Å into the amorphous HfO₂ from interface 1, amorphous InGa₃Zn₂O₈ under amorphous HfO₂", "stack": "amorphous HfO₂ on amorphous InGa₃Zn₂O₈", "series": ["XPS lines: 2 F at the O vacancy of amorphous HfO₂ in a stack of amorphous HfO₂ on amorphous InGa₃Zn₂O₈, by its depth at interface 1, amorphous InGa₃Zn₂O₈ under amorphous HfO₂"], "model": "The clean cell has 260 atoms and is 11.0 × 11.0 Å in the plane. It repeats 14 Å of amorphous InGa₃Zn₂O₈ and 12 Å of amorphous HfO₂, with no vacuum. The periodic stack has 14 Å of amorphous InGa₃Zn₂O₈ and 12 Å of amorphous HfO₂, with two abrupt interfaces and no hydrogen. Both glasses were melted and quenched together, with walls to keep their cations from mixing, on the learned potential NEP89, and then annealed on the learned potential PET-MAD, while a restraint kept the layers from polarising along the normal. This one was chosen from 8 that r²SCAN relaxed, by their energies, gaps, built-in fields and odd coordinations. It was quenched as InGaZnO₄, and Ga then replaced half of the In, evenly in depth and on the sites with fewer neighbours. r²SCAN aged it by keeping whichever of 601 local disturbances lowered it, and relaxed its atoms and its period at a fixed area. The glass rearranged on that replacement, with atoms moving by up to 2.3 Å, so a site may have other neighbours than in the InGaZnO₄ stack. It is one model of many possible local structures.", "method": "XPS binding energies by ΔSCF in VASP 6.6.1, with plane waves to 420 eV and PAW potentials, in the screened hybrid HSE06, the meta-GGA r²SCAN and the GGA PBEsol, each self-consistent. A binding energy is the total energy with one core electron taken from one atom, less the ground state's, with the atoms held. The valence electrons relax about the hole. The hole is spherical and has no spin, and the other core electrons are frozen, so there are no multiplets, spin–orbit splittings, satellites or widths. The structures were relaxed beforehand in our DFT code's HSE06. The runs have the one k-point (¼, ¼, ¼). The electron leaves the cell, and the hole's periodic images are removed by this study's own solution of Komsa and Pasquarello's model, with the layers' calculated optical permittivities. That leaves a lone hole at its nearest interface, with the thick layer on each side going on for ever, and with any layer of under 8.5 Å between them as it is. No layer has free carriers. The defect has the lowest form that a search found near its site, from starts that were built by rule or proposed by learned potentials. It's named as it was built, and its bonds show what it became. Only a few of the added and near atoms have a hole. Most near ones were picked for a bond to an added atom or for the largest change of their potential in our DFT code, so they aren't typical. Each charge has the spin that a search for lower electronic states found in our DFT code, and keeps it with the hole. Of the charges that stayed at the defect, those given are up to three that HSE06 has lowest as the Fermi level crosses the upper half of the gap of amorphous InGa₃Zn₂O₈, with the one at its top, and the neutral one of a bare O vacancy. None under −4 was tried, and those over +4 only for some impurities and added protons. The defect's own images are removed by that model too, with static permittivities, and its cell is lined up with the clean stack at the far atoms. The PAW files are F, Ga_d, Hf_sv_GW, In_d, O and Zn. VASP's warning from BRMIX comes once, as a charged cell's run starts from neutral atoms' densities, and is harmless there. Where mixing didn't settle, a run went on by direct minimisation, and any error from FEXCP is that first try's.", "known_errors": "Against measurements, this study's HSE06 values (r²SCAN's at metals) were off on average by 0.32 eV (28.4%) in 55 shifts of atoms at interfaces or defects (with the right sign in 50 of the 51 of 0.3 eV or more), 0.33 eV (12.1%) in 16 shifts between layers (with the right sign in 16 of the 16 of 0.3 eV or more) and 0.42 eV (42% of a typical shift of 1 eV) in 38 lines counted from another element's or from a metal's Fermi level. Our marks are 25% with nine right signs in ten for each of the first two groups, and 0.5 eV for the third. By those, the first misses. Without GeO₂'s values, whose miss led us to change Ge's PAW file, the first group was 0.29 eV (26.6%) off, and the first misses. 49 more measured values have no calculated one. A measured peak's assignment to a bonding is itself often inferred, and some were measured on another shell, as Ga's and Ge's 3d. Of the shifts in the first two groups, O's 12 were 0.50 eV (32.1%) off. As a test of the frozen core, HSE06's shifts between gas molecules were set against all-electron ΔSCF in PySCF: F 1s was, on average over 9 shifts, 0.05 eV (3%) off, mostly too large; Hf 4f was, on average over 3 shifts, 0.29 eV (21%) too large; O 1s was, on average over 15 shifts, 0.02 eV (1%) off. In r²SCAN, a cell of twice the area moved six shifts in three clean stacks by up to 0.04 eV (4% of a shift of 1 eV), and a 4 × 4 mesh of k-points by up to 0.01. A shift between two layers includes this model's interface dipole. Its error can only be judged from the band offsets, which have the functional's own error too. Over this study's defects the size checks average 0.02, 0.03 and 0.07 eV at charges 0, ±1 and ±2 (about 9, 3 and 6% of the initial-state changes), though far-reaching forms have none. At ±3 and ±4, where few have one, the correction for the defect's images averages 0.4 eV (25%). No higher charge has one, so those are the least sure. ", "notes": ["With the defect in charge +2, some of its carriers may lie in one of the stack's own traps, and not on the defect; 7 bonds beyond the defect's own atoms have formed or broken, so the changes include a rearrangement of the stack.", "With the defect in charge 0, 5 bonds beyond the defect's own atoms have formed or broken, so the changes include a rearrangement of the stack.", "No value is given where the hole pulls an empty level under the filled ones, and draws electrons into it, which sudden photoemission need not do. That is so in r²SCAN and PBEsol for O97 in charge +2."], "conventions": "A shift is positive where the binding energy is higher, and counts from a layer's mean line in the clean stack: Hf 4f and O 1s from that of the amorphous HfO₂ and O 1s from that of the amorphous InGa₃Zn₂O₈. A mean line is that of the layer's regular inner atoms, with their mean initial state and the mean screening of up to three of them. A shift's initial-state part is that of the core's Kohn–Sham level in the ground state, and its final-state part is the rest, which comes from how the hole is screened. Where both layers have an element, each atom's shift counts from the layer in which it lies. No shift between the two layers is given, since this model's interface dipole is probably far from a real stack's. Each binding energy is calculated as a difference from the same line in a gas, and put on an absolute scale by the measured F 1s at 694.23 eV in HF (as given in Huang, J. Chem. Theory Comput., 20, 7990, 2024) and O 1s at 539.9 eV in H₂O (as given in Huang, J. Chem. Theory Comput., 20, 7990, 2024). A shift uses no measured value. The valence edge of amorphous InGa₃Zn₂O₈ is its bulk's, at the layer's middle in the clean stack, in each functional's own bands, and a crystal's includes spin–orbit coupling. Its distance from this cell's last filled level is our DFT code's, with r²SCAN's for PBEsol. A measurement from the Fermi level is higher by that level's height over the edge. An IAO charge is an atom's charge in our DFT code's intrinsic atomic orbitals, in HSE06, without the hole. Atoms keep their numbers in the clean stack. A depth counts from the plane that divides two layers, which an interface's own atoms can lie on either side of. Interface 1 is amorphous InGa₃Zn₂O₈ under amorphous HfO₂. Interface 2 is amorphous InGa₃Zn₂O₈ over amorphous HfO₂. Added atoms follow the last. A change is an atom's binding energy with the defect, less its own in the clean stack. Places in Å count from the defect's centre, with z across the layers.", "mean_lines_of_the_clean_stack": [{"line": "O 1s", "layer": "amorphous InGa₃Zn₂O₈", "inner_atoms": 45, "of_which_a_hole_counts_in_the_mean": 3, "shift_eV": "the zero", "O 1s binding energy from the valence edge of amorphous InGa₃Zn₂O₈, eV": {"HSE06": 528.02, "r²SCAN": 528.84, "PBEsol": 529.15}, "standard_deviation_of_their_initial_state_shifts_in_PBEsol_eV": 0.37, "slope_of_the_layer's_initial_state_shifts_along_z_in_PBEsol_eV_per_nm": 0.4, "part of the line that is screening by the other layers, in the continuum model, eV": -0.01}, {"line": "Hf 4f", "layer": "amorphous HfO₂", "inner_atoms": 20, "of_which_a_hole_counts_in_the_mean": 3, "shift_eV": "the zero", "Hf 4f binding energy on a scale that puts the mean O 1s line of the amorphous HfO₂ at 531 eV, less that of gaseous HfF₄ from the vacuum, eV": {"HSE06": -7.89, "r²SCAN": -7.83, "PBEsol": -7.97}, "standard_deviation_of_their_initial_state_shifts_in_PBEsol_eV": 0.17, "slope_of_the_layer's_initial_state_shifts_along_z_in_PBEsol_eV_per_nm": 0.06, "part of the line that is screening by the other layers, in the continuum model, eV": 0.01}, {"line": "O 1s", "layer": "amorphous HfO₂", "inner_atoms": 43, "of_which_a_hole_counts_in_the_mean": 3, "shift_eV": "the zero", "standard_deviation_of_their_initial_state_shifts_in_PBEsol_eV": 0.21, "slope_of_the_layer's_initial_state_shifts_along_z_in_PBEsol_eV_per_nm": 0.06, "part of the line that is screening by the other layers, in the continuum model, eV": 0.01}], "the_same_atoms_in_the_clean_stack": [{"atom": "Hf144", "place": "0.2 Å into the amorphous HfO₂ from interface 1", "bonds_angstrom": {"O113": 2.034, "O237": 2.05, "O128": 2.059, "O91": 2.139, "O193": 2.145, "O212": 2.206, "O195": 2.276}, "iao_charge": 1.48, "Hf 4f shift, eV": {"HSE06": -0.48, "r²SCAN": -0.45, "PBEsol": -0.47}, "parts_of_PBEsol's_shift_eV": {"initial_state": -0.49, "final_state": 0.02}}, {"atom": "O97", "place": "3.4 Å into the amorphous HfO₂ from interface 1", "bonds_angstrom": {"Hf163": 2.107, "Hf172": 2.19, "Hf179": 2.205, "Hf178": 2.209}, "iao_charge": -0.77, "O 1s shift, eV": {"HSE06": 0.12, "r²SCAN": 0.07, "PBEsol": 0.1}, "parts_of_PBEsol's_shift_eV": {"initial_state": 0.05, "final_state": 0.05}}], "with_the_defect": [{"charge": "+2", "net_spin_moment_mu_B": 0, "place": "1.5 Å into the amorphous HfO₂ from interface 1", "new_bonds_angstrom": {"Zn57–F262": 2.02, "O64–Hf173": 2.16, "O89–Hf174": 2.16, "O97–O187": 1.46, "Hf144–F261": 2.2, "Hf172–O201": 2.22, "Hf178–F261": 2.31, "Hf178–F262": 2.04, "Hf179–F261": 2.31}, "broken_bonds_angstrom": {"O64–Hf180": 2.94, "O89–Hf173": 2.89, "O97–Hf178": 3.87, "Hf164–O201": 3.41}, "atoms_with_a_hole": [{"atom": "F261", "which": "added", "place": "2.1 Å into the amorphous HfO₂ from interface 1", "bonds_angstrom": {"Hf144": 2.196, "Hf178": 2.307, "Hf179": 2.314}, "bond_angles_degrees": [99, 102, 146], "iao_charge": -0.5, "F 1s binding energy on a scale that puts the mean O 1s line of the amorphous HfO₂ at 531 eV, eV": {"HSE06": 686.72, "r²SCAN": 686.77, "PBEsol": 686.48}}, {"atom": "F262", "which": "added", "place": "0.5 Å into the amorphous HfO₂ from interface 1", "bonds_angstrom": {"Zn57": 2.017, "Hf178": 2.039}, "bond_angles_degrees": [122], "iao_charge": -0.6, "F 1s binding energy on a scale that puts the mean O 1s line of the amorphous HfO₂ at 531 eV, eV": {"HSE06": 685.56, "r²SCAN": 685.6, "PBEsol": 685.37}}, {"atom": "Hf144", "which": "bonded to the added F", "place": "0.2 Å into the amorphous HfO₂ from interface 1", "bonds_angstrom": {"O113": 2.008, "O128": 2.047, "O237": 2.053, "O91": 2.082, "O212": 2.191, "F261": 2.196, "O195": 2.248}, "iao_charge": 1.54, "Hf 4f shift, eV": {"HSE06": -0.04, "r²SCAN": -0.05, "PBEsol": -0.1}, "parts_of_PBEsol's_shift_eV": {"initial_state": -0.17, "final_state": 0.07}, "change_eV": {"HSE06": 0.44, "r²SCAN": 0.41, "PBEsol": 0.37}, "parts_of_PBEsol's_change_eV": {"initial_state": 0.32, "final_state": 0.05}}, {"atom": "O97", "which": "3.6 Å from the defect's centre", "place": "3.8 Å into the amorphous HfO₂ from interface 1", "bonds_angstrom": {"O187": 1.458, "Hf172": 2.109, "Hf163": 2.255, "Hf179": 2.276}, "iao_charge": -0.38, "O 1s shift, eV": {"HSE06": 3.45}, "change_eV": {"HSE06": 3.34}}], "near_atoms_angstrom": {"F261": [0.77, -0.05, 0.55], "F262": [-1.45, -0.08, -0.99], "Hf178": [-0.89, -1.62, 0.23], "Zn57": [-0.61, 1.75, -0.83], "O113": [0.46, -1.77, -1.3], "Hf144": [1.88, -0.35, -1.32], "O237": [1.14, 1.53, -1.67], "O73": [-1.36, 1.9, 1.03], "O88": [-0.62, -1.33, 2.18], "O190": [1.53, 2.39, 1.46], "O128": [3.19, 0.01, 0.21], "O117": [-2.82, -1.24, 0.86], "Hf179": [2.43, 0.72, 1.97], "O97": [2.42, -1.54, 2.23], "O85": [-1.92, 2.68, -1.82], "Hf168": [-0.29, 2.77, 2.6], "O127": [1.39, 0.03, 3.68], "O227": [-1.3, 1.14, -3.96], "O257": [-3.47, -2.04, -2.04], "Zn41": [-3.78, 2.26, -2.03], "Zn51": [-2.35, -2.37, -3.54]}, "PBEsol's initial-state changes of the near atoms' lines, with no hole, eV": {"Hf178 4f": 0.27, "Zn57 2p": -0.11, "O113 1s": 0.11, "Hf144 4f": 0.32, "O237 1s": 0.24, "O73 1s": 0.48, "O88 1s": 0.5, "O190 1s": 0.53, "O128 1s": 0.18, "O117 1s": 0.12, "Hf179 4f": 0.45, "O97 1s": 2.97, "O85 1s": 0.05, "Hf168 4f": 0.3, "O127 1s": 0.34, "O227 1s": 0.15, "O257 1s": 0.06, "Zn41 2p": 0.05, "Zn51 2p": 0.23}}, {"charge": "0", "net_spin_moment_mu_B": 0, "place": "1.4 Å into the amorphous HfO₂ from interface 1", "new_bonds_angstrom": {"Zn57–F262": 2.09, "O64–Hf173": 2.17, "O89–Hf174": 2.22, "O113–Hf147": 2.72, "Hf144–F261": 2.24, "Hf144–F262": 2.52, "Hf178–F261": 2.2, "Hf178–F262": 2.19, "Hf179–F261": 2.31}, "broken_bonds_angstrom": {"O89–Hf173": 3.1, "O97–Hf178": 2.98, "O109–Hf147": 3.24}, "atoms_with_a_hole": [{"atom": "F261", "which": "added", "place": "2.1 Å into the amorphous HfO₂ from interface 1", "bonds_angstrom": {"Hf178": 2.201, "Hf144": 2.243, "Hf179": 2.312}, "bond_angles_degrees": [95, 99, 132], "iao_charge": -0.49, "F 1s binding energy on a scale that puts the mean O 1s line of the amorphous HfO₂ at 531 eV, eV": {"HSE06": 686.44, "r²SCAN": 686.51, "PBEsol": 686.27}}, {"atom": "F262", "which": "added", "place": "0.2 Å into the amorphous HfO₂ from interface 1", "bonds_angstrom": {"Zn57": 2.092, "Hf178": 2.188, "Hf144": 2.523}, "bond_angles_degrees": [87, 88, 117], "iao_charge": -0.61, "F 1s binding energy on a scale that puts the mean O 1s line of the amorphous HfO₂ at 531 eV, eV": {"HSE06": 685.49, "r²SCAN": 685.55, "PBEsol": 685.32}}, {"atom": "Hf144", "which": "bonded to the added F", "place": "0.2 Å into the amorphous HfO₂ from interface 1", "bonds_angstrom": {"O128": 2.012, "O113": 2.04, "O237": 2.059, "O91": 2.14, "O212": 2.148, "F261": 2.243, "O195": 2.313, "F262": 2.523}, "iao_charge": 1.54, "Hf 4f shift, eV": {"HSE06": -0.16, "r²SCAN": -0.16, "PBEsol": -0.2}, "parts_of_PBEsol's_shift_eV": {"initial_state": -0.24, "final_state": 0.04}, "change_eV": {"HSE06": 0.32, "r²SCAN": 0.3, "PBEsol": 0.27}, "parts_of_PBEsol's_change_eV": {"initial_state": 0.25, "final_state": 0.02}}, {"atom": "O97", "which": "3.1 Å from the defect's centre", "place": "3.4 Å into the amorphous HfO₂ from interface 1", "bonds_angstrom": {"Hf163": 2.052, "Hf172": 2.065, "Hf179": 2.208}, "bond_angles_degrees": [105, 106, 109], "iao_charge": -0.78, "O 1s shift, eV": {"HSE06": -0.46, "r²SCAN": -0.47, "PBEsol": -0.45}, "parts_of_PBEsol's_shift_eV": {"initial_state": -0.44, "final_state": -0.01}, "change_eV": {"HSE06": -0.58, "r²SCAN": -0.55, "PBEsol": -0.55}, "parts_of_PBEsol's_change_eV": {"initial_state": -0.49, "final_state": -0.06}}], "near_atoms_angstrom": {"F261": [0.46, 0.06, 0.7], "F262": [-0.94, -0.23, -1.26], "Hf178": [-0.91, -1.64, 0.42], "Hf144": [1.58, -0.25, -1.22], "Zn57": [-0.84, 1.8, -0.78], "O113": [0.68, -2.05, -0.89], "O237": [0.95, 1.68, -1.58], "O73": [-1.55, 2.04, 1.02], "O117": [-2.76, -0.89, 0.57], "O128": [2.95, 0.01, 0.23], "O88": [-1.08, -1.46, 2.41], "O97": [1.6, -1.71, 2.03], "Hf179": [2.26, 0.4, 2.11], "O190": [1.4, 2.23, 1.73], "O212": [1.21, -0.46, -3.32], "O85": [-2.18, 2.72, -1.74], "O127": [1.19, -0.04, 3.83], "Ga12": [-0.17, 0.17, -4.34], "O227": [-1.53, 1.24, -3.88], "O257": [-3.63, -1.98, -1.98], "Zn51": [-2.45, -2.26, -3.43]}, "PBEsol's initial-state changes of the near atoms' lines, with no hole, eV": {"Hf178 4f": 0.13, "Hf144 4f": 0.25, "Zn57 2p": -0.27, "O113 1s": -0.08, "O237 1s": -0.04, "O73 1s": 0.1, "O117 1s": -0.33, "O128 1s": -0.07, "O88 1s": 0.25, "O97 1s": -0.49, "Hf179 4f": -0.08, "O190 1s": -0.21, "O212 1s": 0.15, "O85 1s": -0.02, "O127 1s": -0.06, "Ga12 2p": 0.0, "O227 1s": -0.03, "O257 1s": -0.05, "Zn51 2p": 0.08}}], "agreement_of_the_functionals_on_the_changes": {"margin": 0.1, "all methods": {"on_each_atom's_sign": {"agree": 3, "disagree": 0}, "on_each_pair's_order": {"agree": 2, "disagree": 0, "too_close_to_tell": 1}}, "r²SCAN against HSE06": {"on_each_atom's_sign": {"agree": 3, "disagree": 0}, "on_each_pair's_order": {"agree": 3, "disagree": 0}, "mean_difference": -0.00667, "mean_absolute_difference_as_percent_of_the_mean_size": 6.0, "mean_absolute_difference_in_changes_between_atoms_as_percent_of_their_mean_size": 5.9}, "PBEsol against HSE06": {"on_each_atom's_sign": {"agree": 3, "disagree": 0}, "on_each_pair's_order": {"agree": 2, "disagree": 0, "too_close_to_tell": 1}, "mean_difference": -0.03, "mean_absolute_difference_as_percent_of_the_mean_size": 11.2, "mean_absolute_difference_in_changes_between_atoms_as_percent_of_their_mean_size": 9.8}}, "median minutes for one hole on 32 CPUs, with each functional starting from the last one's orbitals": {"PBEsol": 10.1, "r²SCAN": 9.1, "HSE06": 97.8}, "run_times": ["single points of the ground state in VASP, in PBEsol, then r²SCAN, then HSE06, 3 runs (260 to 261 atoms): 9,254 to 11,069 s each on 32 vCPUs (AMD EPYC).", "single points with a core hole in VASP, in PBEsol, then r²SCAN, then HSE06, 19 runs (260 to 261 atoms): 5,333 to 12,262 s each on 32 vCPUs (AMD EPYC, Intel Xeon)."]}